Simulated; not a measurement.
{"formula": "U3Si2C2", "space_group": "I4/mmm", "property": "surface energy and work function", "of": {"face": "(1 0 1)", "termination": "half a plane of U, with U at 0.65 Å and C at 1.11 Å beneath it as cut"}, "method": {"name": "r²SCAN on a slab", "program": "dft", "known_error": "In our r²SCAN tests on four faces of Fe and Ni, work functions were 0.25 to 1.0 eV too low, and Fe's mean surface energy matched measurement; other magnets' are untested."}, "notes": ["The slab was started in the crystal's magnetic order, and no other was tried at the face.", "Its f electrons can settle in other orbitals than the crystal's, which isn't checked directly. In our tests that moved a metal's surface energy by about 0.1 J/m², and made an oxide's far too high.", "The surface stress is rough: in our test on one face of a metal, it went from 0.8 to 1.9 N/m with the mesh and the thickness.", "The moments are sizes, for each element's outermost atoms, however deep those lie. Each is within a sphere whose radius is about 0.4 of its atom's shortest bond, so a change in that bond at the face changes the value by that alone.", "The cut leaves half of one plane on each side, and a face that ends in a whole plane can have very different values.", "The cut breaks 24.4 U–Si (3.03 to 3.04 Å), 18.3 U–U (3.23 to 3.71 Å) and 12.2 U–C (2.59 Å) bonds per nm², for the two new faces together.", "The slab is bare and stoichiometric. A learned potential (PET-OMat) chose its cut and starting positions, from which r²SCAN relaxed it. A reconstruction may have been missed, and no other thickness was tried.", "The values leave out spin–orbit coupling.", "The remaining notes are on the crystal's structure and ground state.", "A partly filled 5f shell has several states in r²SCAN, and a calculation can end in one that is up to 0.1 eV per atom above the lowest, with another gap and another ranking of the magnetic orders. In our tests, r²SCAN's volumes for metals with moments on uranium ran from 4% too small to 7% too large. In our tests against measurement, r²SCAN bound uranium's carbides too weakly, by 0.05 to 0.3 eV per atom, and most where they have least carbon.", "DFT can miss strong correlation in the 5f bands of uranium, so the real states at the Fermi level may be quite different.", "r²SCAN can give a metal moments that are too large, or that the real one lacks, and can choose the wrong order."], "caution": "Some of these results are doubtful; see the notes after them.", "structure": {"cell": {"a": 3.637, "c": 18.007}, "sites": [["U", "2a", 0, 0, 0], ["U", "4e", 0, 0, 0.1793], ["Si", "4e", 0, 0, 0.41], ["C", "4e", 0, 0, 0.3049]], "relaxed_in": "r²SCAN", "starting_structure": "a calculated one from the Materials Project", "slab": {"atoms": 56, "thickness_A": 14.5, "surface_cell": {"a": 3.57, "b": 18.38, "gamma": 90.0}}}, "values": {"surface_energy_J_per_m2": 1.99, "work_function_eV": 2.74, "tensile_surface_stress_averaged_over_directions_N_per_m": -1.4, "outer_atoms_move_out_from_slab_middle_A": {"U": -0.36}, "moment_within_spheres_of_topmost_atoms_μB": {"U": 2.54}, "their_moment_within_spheres_in_the_crystal_μB": {"U": 2.16}}, "ground_state": {"method": "r²SCAN", "program": "dft", "energy_above_hull_meV_per_atom": 0, "magnetic_order": "ferrimagnetic"}, "notes_on_the_results": {"notes": ["Those differ slightly, which adds to the error of any difference between the runs, and can by itself fail a check.", "The final run leaves forces of up to 0.20 eV/Å, so the slab isn't fully relaxed.", "Another cut of this face gives 1.91 J/m².", "The remaining notes are on the crystal's structure and ground state.", "The ground state's moments on uranium are the spins alone, without the orbital moments that spin–orbit coupling brings. The real moments on uranium, and their order, may be quite different, and in many such metals they vanish.", "A distortion to a lower symmetry strains the crystal by up to 2.0%, which is averaged out in the structure that is given.", "Spin–orbit coupling takes the ground state's density of states at the Fermi level from 0.55 to 0.71 per eV per atom. So large a change may come from a sharp peak, and is then unreliable."]}, "run_times": {"this_property": ["The learned potential PET-OMat, first guess at the structure, which DFT may not use (14 atoms): 14 s on 4 vCPUs (Intel Xeon).", "The learned potential PET-OMat, screening and relaxations of candidate slabs, 4 runs: from 62 s (at most 96 atoms, 1 face) to 3.0 min (at most 96 atoms, 10 faces) on 16 vCPUs (AMD EPYC), summing to 7.7 min.", "r²SCAN relaxation in a fixed cell, 5 runs (spin-polarised, cell with vacuum): from 2.2 min (28 atoms, 55 k-points, 7 steps) to 13 min (56 atoms, 16 k-points, 11 steps) on 16 vCPUs (AMD EPYC), summing to 36 min.", "r²SCAN single point, 9 runs (spin-polarised): from 2.2 min (28 atoms, 128 k-points, cell with vacuum) to 7.2 min (28 atoms, 96 k-points, cell with vacuum) on 16 vCPUs (AMD EPYC), summing to 33 min.", "r²SCAN single point, with its SCF unconverged (56 atoms, 48 k-points, spin-polarised, cell with vacuum): 33 min on 16 vCPUs (AMD EPYC).", "r²SCAN single point (56 atoms, 48 k-points, spin-polarised, cell with vacuum): 1.7 h on 32 vCPUs (Intel Xeon).", "Together these used 85 vCPU-hours.", "These runs were for 5 cuts of its faces together."]}}